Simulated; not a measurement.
{"formula": "Sc6AuGa3", "space_group": "P2_1/m", "property": "Mössbauer parameters", "of": {"nucleus": "197Au"}, "method": {"name": "r²SCAN", "program": "dft", "known_error": "Those of linear gold(I) were 11 to 38% too small, and those of square-planar gold(III) up to 1.9 mm/s off, most of all where the measured one is near zero. These runs use the DFT code's usual PAW data, as the ground state did."}, "notes": ["The hyperfine field rests on the calculated magnetic order, leaves out its orbital and dipolar parts, which can be as large, and isn't given as a value. It has hardly been tested at this nucleus, and may be several times off.", "Spin–orbit coupling is left out, which can move the gradients at and beside Au. In our tests it moved some heavy elements' by next to nothing, and Bi's in Bi₂Se₃ by over half.", "The gradients are those of the magnetic state, whose order, uneven filling of the orbitals or slight distortion can give a site a gradient or an asymmetry that the structure's symmetry forbids.", "Where the asymmetry is near 1, the signs and Vzz's axis say little.", "The line was fitted to shifts from −1.47 to +2.45 mm/s, so one outside that range may be further off."], "caution": "The crystal's structure or ground state is in some doubt; see the notes after the results.", "structure": {"cell": {"a": 8.877, "b": 4.681, "c": 10.265, "beta": 108.12}, "sites": [["Sc", "2e", 0.0371, 0.25, 0.4051], ["Sc", "2e", 0.2397, 0.25, 0.0031], ["Sc", "2e", 0.3756, 0.25, 0.3373], ["Sc", "2e", 0.3857, 0.25, 0.6288], ["Sc", "2e", 0.6339, 0.25, 0.1642], ["Sc", "2e", 0.8616, 0.25, 0.8054], ["Au", "2e", 0.5968, 0.25, 0.8782], ["Ga", "2e", 0.1303, 0.25, 0.7163], ["Ga", "2e", 0.7122, 0.25, 0.5152], ["Ga", "2e", 0.9574, 0.25, 0.1081]], "relaxed_in": "r²SCAN", "starting_structure": "a guess, made by putting other elements into a known structure and scaling its cell"}, "values": {"sites": {"Au": {"isomer_shift_mm_per_s": null, "quadrupole_splitting_mm_per_s": -3.08, "Vzz_1e21_V_per_m2": -26.0, "asymmetry": 0.85, "Vzz_axis": "along b", "contact_hyperfine_field_T": null}}}, "ground_state": {"method": "r²SCAN", "program": "dft", "energy_above_hull_meV_per_atom": 95, "magnetic_order": "antiferromagnetic", "kind_of_order_is_decided_in_this_method": false}, "notes_on_the_results": {"notes": ["The parameters are for atoms at rest. Velocities are for the γ ray of 77.3 keV. The splitting has the sign of eQVzz, for the ground level's tabulated quadrupole moment Q of +547 mb (Stone, IAEA, INDC(NDS)-0833, 2021).", "At Au the isomer shift comes out as +6.54 mm/s.", "At Au the calculation gives a contact hyperfine field of size 4.7 T.", "By Löwdin's projections in the DFT code, Au's d orbitals hold 9.50 electrons, and dxy + dx²−y² − (dxz + dyz)/2 − dz² is +0.01, with z along the axis of Vzz. These counts move charge from anions to cations, so they compare only between sites with like neighbours, and to about 0.03 electron. A positive imbalance makes Vzz more positive, but uneven p orbitals, which aren't counted, often outweigh it.", "The isomer shift is against a source in Pt, from the density at the nucleus by a straight line that is fitted to the measured shifts of 12 sites. It misses those by nearly a fifth of their range, so the shift isn't given as a value.", "The remaining notes are on the crystal's structure and ground state.", "The crystal's relaxation moved far from the starting structure.", "The magnetic order is undecided, since the lowest states are too close to rank with confidence. DFT often gives a metal weak moments that the real one lacks, so this one's may not be real."]}, "run_times": {"this_property": ["r²SCAN single point with electric field gradients (40 atoms, 140 k-points, spin-polarised): 2.5 min on 16 vCPUs (Intel Xeon).", "r²SCAN single point with electric field gradients on a coarser k-mesh as a check (40 atoms, 80 k-points, spin-polarised): 3.5 min on 16 vCPUs (Intel Xeon).", "r²SCAN single point (40 atoms, 120 k-points, spin-polarised): 3.5 min on 16 vCPUs (AMD EPYC).", "Together these used 2.5 vCPU-hours."]}}